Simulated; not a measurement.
{"formula": "CsYSnCl6", "space_group": "P312", "property": "band gap", "method": {"name": "HSE06, without phonons or spin–orbit coupling, but for the values that name the coupling", "program": "dft"}, "notes": ["HSE06's band edges were sought on its k-mesh, at points where the ground state's bands lie at or near their edges, and where its own levels pointed to a narrower gap. So a place that symmetry doesn't fix is usually taken from those bands, and is only rough.", "The change that spin–orbit coupling makes to the gap is from HSE06 made self-consistent with it.", "Coordinates of k are in the reciprocal axes of the conventional cell."], "structure": {"cell": {"a": 7.229, "c": 7.199}, "sites": [["Cs", "1a", 0, 0, 0], ["Y", "1d", "1/3", "2/3", 0.5], ["Sn", "1f", "2/3", "1/3", 0.5], ["Cl", "6l", 0.0195, 0.3886, 0.2864]], "relaxed_in": "r²SCAN+rVV10", "starting_structure": "a calculated one from the Alexandria database"}, "values": {"band_gap_eV": 4.82, "gap_type": "direct", "valence_top_at": "near k = (0.67, −0.33, 0.24)", "conduction_bottom_at": "near k = (0.67, −0.33, 0.24)", "least_direct_gap_eV": 4.82, "band_gap_with_spin_orbit_eV": 4.59, "least_direct_gap_with_spin_orbit_eV": 4.59}, "ground_state": {"method": "r²SCAN+rVV10", "program": "dft", "energy_above_hull_meV_per_atom": 62, "band_gap_eV": 4.19, "band_gap_with_spin_orbit_eV": 3.98, "magnetic_order": "none"}, "notes_on_the_results": {"on_the_method": {"known_error": "In our tests on ten ionic halides to which it gave 4 to 6 eV, HSE06 was 1.1 to 2.6 eV narrower than the measured band gap."}}, "run_times": {"this_property": ["HSE06 single point with band energies, 2 runs (9 atoms): 11 s (12 k-points, bands at 1 k-point) and 30 s (3×3×3 k-mesh, bands at 4 k-points) on 16 vCPUs.", "HSE06+SOC single point with band energies (9 atoms, 12 k-points, bands at 1 k-point): 37 s on 16 vCPUs (AMD EPYC).", "Together these used 21 vCPU-minutes."]}}